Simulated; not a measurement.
{"formula": "Ca2PdInO6", "space_group": "P2_1/c", "property": "magnetic moments under pressure", "method": {"name": "r²SCAN, from cells of slightly less and more volume with the shape and atoms relaxed, at 0 K", "program": "dft", "known_error": "In our tests of r²SCAN on three strongly magnetic metals, the net moment's fall with pressure was within 12% of the measured one in two of them, but three times too small in YFe₂, and in 29 crystals whose d ln m/d ln V was 1 or more, another meta-GGA found no magnetic order in half, and typically differed by a factor of two in the rest."}, "notes": ["The remaining notes are on the crystal's structure and ground state.", "Without a U, r²SCAN can turn an insulating oxide or halide with moments into a metal.", "r²SCAN can give a metal moments that are too large, or that the real one lacks, and can choose the wrong order."], "values": {"log_moment_slope_with_log_volume": 0.46, "hydrostatic_bulk_modulus_GPa": 154}, "structure": {"cell": {"a": 5.478, "b": 5.696, "c": 9.503, "beta": 124.74}, "sites": [["Ca", "4e", 0.2332, 0.0626, 0.7501], ["Pd", "2a", 0, 0, 0], ["In", "2d", 0.5, 0, 0.5], ["O", "4e", 0.1225, 0.2101, 0.4399], ["O", "4e", 0.2386, 0.6897, 0.4443], ["O", "4e", 0.3505, 0.0409, 0.2396]], "relaxed_in": "r²SCAN", "starting_structure": "a calculated one from the Alexandria database"}, "ground_state": {"method": "r²SCAN", "program": "dft", "energy_above_hull_meV_per_atom": 85, "magnetic_order": "ferromagnetic"}, "notes_on_the_results": {"notes": ["With 2% less and more volume (steps of 0.02 in ln V), and the shape and atoms relaxed, in the same magnetic order, the pressure changes by +3.20 and −2.94 GPa, which is a bulk modulus of 154 GPa. Each 1% of volume changes a by 0.38%, b by 0.27% and c by 0.35%, and the angles too.", "The integral of the spin density's size, which is 0.11 μB per atom, changes by −1.09% when squeezed and by +0.73% when stretched, so d ln m/d ln V is 0.46. The net moment changes by −0.008 and +0.005 μB per formula unit."]}, "run_times": {"this_property": ["r²SCAN relaxation in a fixed cell, 7 runs (20 atoms, 378 k-points, spin-polarised): from 34 s (1 step) to 2.0 min (4 steps) on 16 vCPUs (AMD EPYC), summing to 7.3 min."]}}